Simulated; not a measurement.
{"step": "ScCl* + H* → Sc* + HCl*", "face": "ScSi(010)", "about": "Part of a network of reactions for the thermal atomic layer deposition of ScSi on itself. The slab was cut from the crystal at rev-vdW-DF2's lattice (a = 3.975, b = 9.870, c = 3.658 Å), and is 7.6 Å thick, with its lowest 50% of atoms held and Sc and Si outermost. In rev-vdW-DF2 it had the lowest surface energy of 26 endings of 9 low-index faces that aren't polar, each in its smallest cell, at chemical potentials midway between those of the film's equilibria with its two neighbouring solids. In rev-vdW-DF2's tests of this slab with Cl, CO and an adatom, a finer k-mesh than the energies' moved an energy of adsorption by up to 0.01 eV (0.6%), a wider cell (where the site was the same) by 0.007 eV (0.3%), and more held layers by 0.02 eV (1.1%), where the percentages are of those energies' mean size. Its low work function can bring the program's warning of density in the vacuum, but 7.5 Å more vacuum moved the energies of HN(CH₃)₂, CH₃ and Br by at most 0.001 eV (0.1% of their binding).", "method": "Plane-wave PAW DFT in our DFT code. rev-vdW-DF2 made the structures and vibrations, from starts that learned potentials proposed, and r²SCAN+rVV10, optB88-vdW and RPBE are single points on those structures. optB88-vdW is close kin to rev-vdW-DF2, so their agreement shows little, and RPBE has no dispersion, so it binds large fragments too weakly. A star marks what is adsorbed. Each fragment is alone in its cell on a clean face, where a film that grows is crowded and rough. Energies are electronic, with no zero-point energy unless they say so. The slab is Sc32Si32, with its lowest 32 atoms held, in a cell of 1.16 nm² by 25 Å, with a dipole correction. Its k-mesh is 2×2 shifted for structures and 3×3 for energies, which are extrapolated from a Gaussian smearing of 0.2 eV. Each energy had a search for lower electronic states. rev-vdW-DF2's also tested for a magnet, and the other methods have spin only where it found one. Wavenumbers are with the slab held still, so by the reduced mass the stretch of a bond to one of its atoms is too low, by up to about half where that atom is much the lighter. Reactants and products are each at their lowest found, and apart, from runs that aren't among those timed here. Atoms count as bonded within 1.22 times the sum of their covalent radii plus 0.1 Å, and hollows of different stacking aren't told apart.", "search": "The learned potential PET-MAD began 36 scans and 80 guesses with the bonds half made, and refined the lowest. Another learned potential climbed from 32 copies of the lowest tops. DFT tried 2 of the lowest paths, and a lower one may exist. Moves between sites and conformers are taken to be faster than the step. One calculator jumped between all these structures, which is the likely cause of any warning on its trajectory's energy.", "known_errors": ["Against 15 barriers of small molecules on Ru, Rh, Ir and NiAl, derived from measurements (three are those of functionals that match molecular beams, one of them RPBE), the mean absolute error was 0.41 eV (46% of the mean size) in rev-vdW-DF2, 0.50 (55%) in r²SCAN+rVV10, 0.35 (39%) in optB88-vdW and 0.16 (18%) in RPBE. On average rev-vdW-DF2 put the 7 from the gas 0.56 eV (77%) too low, the 5 splittings on the surface 0.29 eV (31%) too low and the 3 recombinations 0.28 eV (22%) too high. In rev-vdW-DF2, 29 differences between them of over 0.2 eV (0.87 on average) were 58% off, and 86% had the right sign. So rev-vdW-DF2 missed our pass mark (0.2 eV and 25%, with differences under 50% off and 85% right in sign). RPBE met it. Trends between faces are barely tested. No measured case had a halogen, a precursor or a large ligand, or was on Mo or a silicide.", "In all 26 whole reactions that were checked against tabulated enthalpies (of metal halides, carbonyls and RuO₄), all four methods put the way from the gaseous precursor to the film too far uphill, by a mean 1.6 to 1.9 eV a molecule (47% to 57% of the mean size). Their spread doesn't show this error, and how it's shared among the steps is unknown.", "A random 162 steps were searched again on PET-MAD alone, about three times as hard and from another seed. In rev-vdW-DF2 its top was over 0.1 eV lower (about 14% of a typical barrier) in 24, and that much higher in 11. Only 10 of the lower ones were converged saddles that lead to the products, and those were at most 0.5 eV lower.", "As a test of the program alone, VASP made r²SCAN+rVV10 single points on the same structures for 1099 steps of smaller fragments without spin. Its barriers differed from our DFT code's by a mean 0.004 eV (0.6% of their mean size), and by at most 0.03."], "outcome": "On the lowest proposed path DFT couldn't converge this step's saddle, so the barrier is only an estimate, which may be too high or too low. The top is no stationary point: DFT relaxed it with its reacting coordinates held where PET-MAD's path was highest, and with springs on any other bond within the adsorbate that was about to part. ", "in_rev-vdW-DF2": {"apart": {"ScCl*": "Sc to 4 Sc and 1 Si; Cl to 1 Sc", "H*": "H to 2 Sc", "Sc*": "Sc to 4 Sc and 1 Si"}, "at_the_top": {"bonds_to_the_slab_Å": {"Sc1–Si(s)": [2.58], "Sc1–Sc(s)": [3.25, 3.26, 3.38, 3.4], "Cl2–Sc(s)": [2.82]}, "own_bonds_Å": {"Cl2–H3": 1.3}, "bader_charge_e": 0.02, "bader_charges_e": {"Sc1": 0.22, "Cl2": -0.45, "H3": 0.25}, "work_function_eV": {"clean": 2.93, "with_it": 3.1}, "d_band_centre_of_the_bonded_atoms_when_clean_eV": 1.38, "moment_of_the_cell_μB": 0.97, "largest_move_of_a_slab_atom_Å": 0.09, "wavenumbers_cm-1": "548i 452i 47 75 82 88 116 201 2418", "structure_Å": "Sc1 0.00 0.00 2.06; Cl2 -1.86 -4.12 2.63; H3 -2.14 -3.23 1.73; Si(s) 0.08 0.12 -0.51; Sc(s) -0.15 2.75 0.06; Sc(s) -2.57 0.13 0.05; Sc(s) 0.31 -2.52 0.04; Sc(s) 2.72 0.10 0.06; Sc(s) -2.17 -5.25 0.07"}}, "notes": ["HCl* has no energy, as it relaxed to Cl* + H*."], "doubts": ["Some of these results are doubtful; see the notes after them."], "notes_on_the_results": {"doubts": ["The top had the program's warning on its electronic state: lower energy magnetic state.", "No minimum was found for HCl on this face, so the barrier leaves out the products. With HCl as a gas they lie 3.52 eV above the reactants in rev-vdW-DF2, and 0.57 eV above this top, so freeing it takes at least that much more."]}, "run_times": ["a search for a fragment's poses with the learned potential PET-MAD (66 atoms): 143 s on 16 vCPUs (Intel Xeon).", "a search for a step's saddles with the learned potential PET-MAD (67 atoms): 2,332 s on 16 vCPUs (AMD EPYC).", "rev-vdW-DF2 search for a saddle and its ends in our DFT code, with the learned potential PET-MAD choosing the steps (67 atoms): 2,333 s on 16 vCPUs (AMD EPYC).", "rev-vdW-DF2 relaxation of a slab in our DFT code (64 atoms): 66 s on 16 vCPUs (Intel Xeon).", "rev-vdW-DF2 single point on a slab in our DFT code, with a search for lower electronic states, 3 runs (64 to 67 atoms): 26 to 376 s each on 16 vCPUs (AMD EPYC, Intel Xeon).", "r²SCAN+rVV10 single point on a slab in our DFT code, with a search for lower electronic states, 2 runs (64 to 67 atoms): 99 to 1,795 s each on 16 vCPUs (AMD EPYC, Intel Xeon).", "optB88-vdW single point on a slab in our DFT code, with a search for lower electronic states, 2 runs (64 to 67 atoms): 34 to 607 s each on 16 vCPUs (AMD EPYC, Intel Xeon).", "RPBE single point on a slab in our DFT code, with a search for lower electronic states, 2 runs (64 to 67 atoms): 48 to 1,424 s each on 16 vCPUs (Intel Xeon).", "searches for saddles and their ends with a learned potential, and not DFT (67 atoms): 63 s on one shared H100.", "rev-vdW-DF2 force constants of an adsorbate by finite differences in our DFT code (67 atoms): 628 s on 16 vCPUs (Intel Xeon)."]}